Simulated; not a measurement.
{"material": "amorphous SiO₂/largely crystalline HfO₂ with an oxide layer of 50% Mg and 50% Nb, at 10.9×10¹⁴ cations/cm²", "family": "thinner and thicker dipole layers between amorphous silica and largely crystalline hafnia", "design": {"dopant": "Mg", "codopant": "Nb", "share": 50, "cations": 12}, "added_cations_1e14_per_cm2": {"Mg": 5.44, "Nb": 5.44}, "method": "Learned potentials made this structure. NEP89 quenched the two films, and PET-MAD relaxed them, and then, with every mass set to 25 u, melted the middle of the stack at 5000 K, held it at 3200 K for 4.5 ps, cooled it to 1400 K in 9 ps and then to 100 K, and relaxed it. r²SCAN at 500 eV (PAW, Γ point, dipole correction) then relaxed it for up to 12 steps, towards 0.12 eV/Å. Atoms tagged 0 stayed where the potentials put them, and those tagged 2 moved as one body. The undoped stacks' and crystalline oxides' values were calculated beforehand in the DFT code, with the same PAW files. A threshold shift is the vacuum step of a blank, which is the same stack with a layer of HfO₂, less this stack's. The blank's layer has as many cations as this one. What HSE06 adds to the blank is taken from a blank with eight. No cell was tested for whether bonds still join the silica to the hafnia.", "check_against_measurements": "At this dose the method failed its check. With La, Al and Y, mean shifts from the blank were 0.37 V off, where predicting no shift gives 0.29, though the three came out in the measured order. From the stack with no layer, which wasn't the check's zero, they were 0.20 V off. The measured values were interpolated or scaled from other doses, and the other elements and quantities are unchecked at this one. Measured with Mg alone, in other stacks: −0.2 V (Ritzenthaler et al., ICICDT 2015) and −0.5 V (Sato et al., VLSI Symposium 2008), both at unknown doses. No measured shift was compared for Nb.", "limits": "There is no silicon channel, gate metal or fixed charge, and the layer was put at the interface by hand. The potentials have no explicit long-range electrostatics. PET-MAD's energies favour large dipoles more than r²SCAN's do, so it probably exaggerates differences between layers. The slab's free faces can set its gap. The melt's height is fixed by an assumed volume for each oxide, which the added thickness mostly repeats.", "note": "This is one small glass. Its step scatters from glass to glass by 0.6 to 1.2 V, depending on the layer, so only the mean of many is a prediction. A state's shares are as the DFT code divides it among the atoms, and another division would give other shares.", "zero_of_the_shifts": "The blank only adds HfO₂ to HfO₂, which should shift nothing, yet its vacuum step lies 0.41 ± 0.05 V from that of the stack with no layer, for an unknown cause. So the zero of these shifts is unsure by about that much, and those from the blank were mostly more negative than the measured ones. This layer's mean shift is negative from the blank and positive from the stack with no layer, so the calculation doesn't show which way it moves a threshold.", "threshold_shift_of_all_cells_V": {"mean": -0.16, "standard_error": 0.075, "cells": 128, "mean_from_the_stack_with_no_layer": 0.25}, "r2SCAN": {"vacuum_step_hafnia_less_silica_eV": -1.51, "slab_gap_eV": 2.873, "highest_filled_state_shares": {"O": 0.94, "Si": 0.04, "Hf": 0.0, "Nb": 0.0, "Mg": 0.02}, "lowest_empty_state_shares": {"O": 0.33, "Si": 0.0, "Hf": 0.04, "Nb": 0.61, "Mg": 0.01}, "threshold_shift_V": 0.949, "largest_force_left_eV_per_angstrom": 0.104, "dopants": {"Mg": {"effective_coordination_number": 4.06, "oxygen_bond_angstrom": 2.006, "share_of_its_oxygens_on_Si": 0.43, "share_of_its_oxygens_on_Hf": 0.33}, "Nb": {"effective_coordination_number": 4.56, "oxygen_bond_angstrom": 1.919, "share_of_its_oxygens_on_Si": 0.36, "share_of_its_oxygens_on_Hf": 0.36}}, "Si_O_Si_bridges": 40, "oxygens_on_one_Si": 16, "O_O_bonds": 0}, "structure_from_the_learned_potentials": {"cell_angstrom": [10.5, 10.5, 30.0], "elements": "O O Si Si Si O O O Si O O Si O O Si O Si O Si Si O O O O O Si O Si O O O O Si O Si Si O O Si O O O O Si O O O O O O Si O O Si O O O O O O Si O Si O Si Si O O O Si Si O O O O O O O Hf O O Hf O Hf O Hf Hf O Hf O Hf Hf O O Hf O O O Hf O O O O O O Hf O O Hf O O Hf O O Hf O Hf O Hf O Hf Hf Hf O Hf O Hf O O O Hf O O O O O O O O O Hf O O Hf O O Nb Mg Mg Mg O O Nb O O O Nb O O O O O Mg O Nb O Nb O O O O Mg O Mg O Nb O", "tags": "111000111001100110111010000111100000001000100111101011110011111010111000221111211121221112211211222122211221112111112111122122111212121122111112111111111111111111111111111111111", "positions_angstrom": [[5.034, 9.107, 10.494], [7.497, 2.321, 12.887], [0.394, 5.94, 10.912], [5.177, 0.056, 6.751], [10.236, 8.836, 7.137], [8.065, 0.122, 8.45], [2.567, 3.53, 12.607], [9.591, 0.639, 10.512], [3.024, 6.301, 16.344], [1.141, 4.42, 7.53], [4.697, 5.555, 5.57], [1.394, 3.101, 11.591], [4.704, 4.989, 13.594], [2.021, 5.082, 5.166], [1.091, 3.98, 5.964], [4.12, 7.129, 11.96], [6.39, 1.221, 12.401], [6.965, 6.523, 6.714], [9.034, 9.978, 9.55], [4.817, 5.03, 9.343], [1.041, 6.179, 9.429], [5.476, 10.496, 8.314], [7.94, 6.832, 9.045], [4.266, 1.364, 6.352], [8.49, 2.088, 6.721], [3.159, 6.142, 5.696], [2.283, 10.496, 5.38], [5.246, 0.094, 9.901], [0.417, 4.378, 11.333], [1.871, 2.6, 10.106], [4.92, 6.67, 9.493], [9.384, 10.019, 6.341], [2.674, 8.983, 5.894], [4.204, 9.258, 6.472], [2.622, 1.268, 6.364], [8.585, 3.684, 6.377], [8.774, 4.814, 7.558], [2.877, 6.382, 7.283], [2.405, 1.177, 9.542], [6.706, 0.15, 6.145], [2.934, 7.616, 5.012], [1.292, 8.655, 6.726], [0.637, 1.792, 12.238], [8.154, 0.487, 6.872], [1.854, 2.555, 5.786], [8.347, 8.914, 10.54], [3.214, 4.723, 9.188], [8.137, 10.477, 17.744], [5.359, 4.232, 10.578], [9.471, 7.399, 6.944], [7.695, 3.074, 14.334], [7.084, 4.106, 5.787], [6.712, 7.162, 11.356], [10.092, 3.043, 16.073], [6.412, 0.783, 10.835], [4.959, 1.864, 12.806], [10.009, 3.853, 5.531], [5.543, 4.683, 7.934], [2.552, 5.817, 14.861], [9.371, 6.491, 11.123], [8.105, 7.317, 10.553], [3.912, 2.596, 15.826], [0.391, 0.4, 11.442], [2.164, 1.002, 7.924], [5.207, 7.533, 10.81], [2.068, 5.464, 8.347], [9.072, 3.482, 19.49], [3.944, 1.048, 10.0], [9.114, 2.503, 14.899], [8.352, 6.4, 7.576], [6.032, 5.204, 6.46], [10.206, 9.215, 8.717], [9.418, 3.343, 23.343], [1.912, 10.203, 22.724], [1.994, 1.763, 21.058], [10.252, 5.13, 21.617], [9.898, 1.822, 17.241], [2.265, 6.742, 19.265], [3.355, 8.604, 23.173], [4.613, 6.591, 16.03], [7.49, 4.67, 21.212], [9.167, 8.499, 19.496], [9.997, 8.687, 24.988], [5.882, 3.814, 22.129], [1.943, 1.608, 24.649], [3.124, 1.567, 22.986], [7.049, 4.211, 19.285], [5.084, 5.779, 22.153], [6.085, 6.818, 17.515], [4.172, 3.385, 23.139], [8.73, 1.424, 23.139], [0.696, 0.016, 21.038], [1.082, 4.316, 19.319], [6.854, 4.759, 23.884], [6.061, 0.045, 21.964], [2.46, 7.773, 16.851], [9.809, 7.037, 23.102], [7.256, 7.75, 24.914], [5.98, 6.623, 23.963], [0.332, 8.556, 20.86], [9.923, 10.178, 22.848], [1.548, 3.559, 22.85], [2.024, 8.655, 24.803], [6.918, 2.039, 22.446], [7.632, 4.64, 14.427], [0.669, 6.93, 24.563], [1.766, 6.819, 22.864], [1.201, 6.852, 12.01], [6.28, 10.001, 18.413], [2.552, 5.028, 21.169], [1.936, 5.034, 24.872], [3.605, 1.284, 19.694], [1.444, 0.17, 16.968], [3.051, 2.796, 18.57], [8.713, 1.506, 19.116], [7.118, 2.542, 18.097], [8.763, 5.247, 23.104], [4.878, 8.603, 17.846], [0.502, 3.447, 20.971], [7.164, 8.098, 18.944], [1.025, 6.63, 20.866], [3.066, 5.18, 23.164], [0.555, 3.392, 24.544], [3.15, 8.073, 21.286], [8.426, 8.546, 23.509], [9.939, 1.426, 24.831], [3.484, 8.309, 19.338], [2.488, 10.123, 19.58], [10.054, 10.453, 19.36], [7.422, 10.34, 23.507], [3.28, 4.792, 19.268], [9.959, 5.217, 24.884], [7.106, 0.658, 20.059], [5.44, 8.395, 22.726], [7.453, 6.853, 22.516], [4.608, 1.41, 21.368], [3.985, 6.77, 24.224], [4.351, 0.028, 23.411], [7.865, 8.845, 21.262], [9.897, 6.688, 19.513], [6.178, 7.486, 20.988], [5.243, 9.376, 20.292], [5.152, 3.802, 20.16], [0.731, 10.276, 24.437], [7.656, 5.66, 18.146], [5.67, 7.889, 14.012], [9.857, 10.199, 16.614], [2.596, 3.842, 14.554], [2.247, 2.051, 16.876], [9.892, 5.056, 18.427], [9.72, 4.554, 16.542], [6.035, 10.113, 16.151], [2.28, 9.39, 15.783], [2.788, 5.114, 17.346], [8.639, 9.868, 15.199], [2.49, 8.197, 14.092], [0.674, 8.05, 13.384], [4.986, 6.542, 19.433], [5.422, 4.473, 17.624], [9.904, 8.622, 17.485], [0.167, 9.591, 12.379], [3.538, 10.466, 15.15], [4.497, 3.633, 12.121], [1.143, 2.974, 15.609], [5.454, 2.743, 16.991], [4.933, 1.093, 18.107], [4.226, 6.696, 13.792], [9.804, 1.668, 21.236], [1.615, 0.056, 10.42], [6.49, 10.448, 13.464], [7.317, 7.506, 16.019], [8.675, 5.94, 15.35], [6.471, 2.43, 15.378], [4.913, 1.166, 14.605], [0.538, 9.501, 15.021], [6.881, 9.14, 14.913], [9.906, 7.122, 14.253]]}, "structure_after_r2SCAN": {"cell_angstrom": [10.5, 10.5, 30.0], "elements": "O O Si Si Si O O O Si O O Si O O Si O Si O Si Si O O O O O Si O Si O O O O Si O Si Si O O Si O O O O Si O O O O O O Si O O Si O O O O O O Si O Si O Si Si O O O Si Si O O O O O O O Hf O O Hf O Hf O Hf Hf O Hf O Hf Hf O O Hf O O O Hf O O O O O O Hf O O Hf O O Hf O O Hf O Hf O Hf O Hf Hf Hf O Hf O Hf O O O Hf O O O O O O O O O Hf O O Hf O O Nb Mg Mg Mg O O Nb O O O Nb O O O O O Mg O Nb O Nb O O O O Mg O Mg O Nb O", "tags": "111000111001100110111010000111100000001000100111101011110011111010111000221111211121221112211211222122211221112111112111122122111212121122111112111111111111111111111111111111111", "positions_angstrom": [[5.108, 9.162, 10.527], [7.666, 2.419, 12.778], [0.439, 5.977, 10.907], [5.177, 0.056, 6.751], [10.236, 8.836, 7.137], [8.065, 0.122, 8.45], [2.652, 3.552, 12.565], [9.617, 0.66, 10.499], [3.192, 6.397, 16.303], [1.141, 4.42, 7.53], [4.697, 5.555, 5.57], [1.452, 3.134, 11.577], [4.774, 5.038, 13.595], [2.021, 5.082, 5.166], [1.091, 3.98, 5.964], [4.197, 7.154, 11.931], [6.536, 1.331, 12.32], [6.965, 6.523, 6.714], [9.048, 9.993, 9.547], [4.837, 5.097, 9.33], [1.035, 6.193, 9.405], [5.476, 10.496, 8.314], [7.967, 6.836, 9.049], [4.266, 1.364, 6.352], [8.49, 2.088, 6.721], [3.159, 6.142, 5.696], [2.283, 10.496, 5.38], [5.284, 0.139, 9.896], [0.482, 4.422, 11.354], [1.898, 2.628, 10.084], [4.953, 6.742, 9.444], [9.384, 10.019, 6.341], [2.674, 8.983, 5.894], [4.204, 9.258, 6.472], [2.622, 1.268, 6.364], [8.585, 3.684, 6.377], [8.774, 4.814, 7.558], [2.877, 6.382, 7.283], [2.434, 1.2, 9.532], [6.706, 0.15, 6.145], [2.934, 7.616, 5.012], [1.292, 8.655, 6.726], [0.688, 1.825, 12.221], [8.154, 0.487, 6.872], [1.854, 2.555, 5.786], [8.37, 8.93, 10.547], [3.23, 4.776, 9.218], [8.376, 10.554, 17.676], [5.425, 4.346, 10.573], [9.471, 7.399, 6.944], [7.892, 3.178, 14.218], [7.084, 4.106, 5.787], [6.752, 7.167, 11.342], [10.286, 3.139, 15.965], [6.475, 0.865, 10.766], [5.127, 1.976, 12.778], [10.009, 3.853, 5.531], [5.543, 4.683, 7.934], [2.679, 5.937, 14.827], [9.417, 6.521, 11.131], [8.149, 7.329, 10.55], [4.125, 2.657, 15.784], [0.426, 0.438, 11.424], [2.164, 1.002, 7.924], [5.268, 7.576, 10.776], [2.068, 5.464, 8.347], [9.308, 3.577, 19.394], [3.972, 1.078, 10.003], [9.321, 2.616, 14.771], [8.352, 6.4, 7.576], [6.032, 5.204, 6.46], [10.206, 9.215, 8.717], [9.682, 3.456, 23.252], [2.176, 10.317, 22.633], [2.243, 1.876, 20.98], [10.516, 5.229, 21.544], [10.091, 1.917, 17.128], [2.502, 6.851, 19.192], [3.618, 8.717, 23.082], [4.783, 6.658, 15.988], [7.755, 4.769, 21.121], [9.407, 8.603, 19.394], [10.26, 8.8, 24.896], [6.148, 3.923, 22.048], [2.206, 1.722, 24.558], [3.387, 1.68, 22.895], [7.301, 4.304, 19.198], [5.349, 5.894, 22.066], [6.296, 6.927, 17.422], [4.435, 3.499, 23.048], [8.993, 1.537, 23.047], [0.953, 0.109, 20.941], [1.308, 4.432, 19.252], [7.117, 4.873, 23.792], [6.321, 0.154, 21.876], [2.67, 7.884, 16.806], [10.072, 7.15, 23.011], [7.519, 7.863, 24.823], [6.244, 6.737, 23.871], [0.576, 8.658, 20.765], [10.187, 10.292, 22.756], [1.811, 3.672, 22.758], [2.287, 8.768, 24.712], [7.174, 2.15, 22.368], [7.822, 4.744, 14.308], [0.933, 7.043, 24.472], [2.03, 6.932, 22.773], [1.285, 6.908, 11.958], [6.517, 10.102, 18.322], [2.816, 5.144, 21.08], [2.199, 5.147, 24.781], [3.847, 1.389, 19.618], [1.662, 0.287, 16.857], [3.281, 2.903, 18.521], [8.951, 1.6, 19.03], [7.346, 2.63, 18.002], [9.026, 5.36, 23.013], [5.123, 8.703, 17.746], [0.749, 3.538, 20.89], [7.404, 8.196, 18.865], [1.252, 6.726, 20.778], [3.33, 5.293, 23.072], [0.818, 3.505, 24.452], [3.426, 8.198, 21.2], [8.689, 8.66, 23.418], [10.202, 1.54, 24.74], [3.717, 8.416, 19.247], [2.727, 10.231, 19.499], [10.303, 10.564, 19.269], [7.686, 10.453, 23.416], [3.532, 4.906, 19.195], [10.223, 5.331, 24.793], [7.344, 0.775, 19.968], [5.703, 8.508, 22.634], [7.716, 6.971, 22.422], [4.859, 1.522, 21.282], [4.248, 6.883, 24.133], [4.614, 0.141, 23.32], [8.099, 8.975, 21.173], [10.116, 6.787, 19.436], [6.422, 7.6, 20.898], [5.491, 9.486, 20.192], [5.416, 3.913, 20.08], [0.994, 10.39, 24.346], [7.87, 5.766, 18.067], [5.779, 8.007, 13.984], [10.083, 10.292, 16.523], [2.799, 3.953, 14.494], [2.445, 2.18, 16.825], [10.126, 5.149, 18.338], [9.894, 4.634, 16.459], [6.274, 10.232, 16.062], [2.504, 9.483, 15.696], [2.976, 5.193, 17.286], [8.835, 9.959, 15.133], [2.66, 8.282, 14.022], [0.821, 8.118, 13.342], [5.199, 6.658, 19.346], [5.643, 4.567, 17.529], [10.144, 8.711, 17.399], [0.212, 9.627, 12.363], [3.781, 10.518, 15.059], [4.577, 3.71, 12.092], [1.346, 3.087, 15.537], [5.686, 2.838, 16.908], [5.167, 1.186, 18.037], [4.356, 6.781, 13.76], [10.052, 1.768, 21.146], [1.648, 0.081, 10.41], [6.677, 10.556, 13.379], [7.503, 7.605, 15.929], [8.845, 6.022, 15.283], [6.691, 2.538, 15.289], [5.14, 1.233, 14.559], [0.74, 9.578, 14.955], [7.078, 9.239, 14.809], [10.064, 7.205, 14.224]]}, "run_times": ["melt and quench of 2 cells with the learned potential PET-MAD, 64 runs (177 atoms): 2,523 to 6,088 s each on 4 vCPUs (AMD EPYC, Intel Xeon).", "r²SCAN relaxation, 128 runs (177 atoms): 108 to 919 s each on 16 vCPUs (AMD EPYC, Intel Xeon).", "HSE06 single point, 4 runs (177 atoms): 481 to 632 s each on 16 vCPUs (AMD EPYC)."]}